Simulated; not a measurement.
{"formula": "TaCl4", "space_group": "C2/m", "property": "the cohesive energy", "method": {"name": "diffusion Monte Carlo on cohesion, starting from the crystal as relaxed in r²SCAN+rVV10", "program": "QMCPACK 4.4.0; Quantum ESPRESSO 7.5", "as_run": ["QMCPACK calculated the energy by diffusion Monte Carlo, with the nodes of LDA's orbitals, for the structure that r²SCAN+rVV10 relaxed, and moved no atom."], "by_quantity": ["cohesive energy: diffusion Monte Carlo"], "in_general": "Fixed-node diffusion Monte Carlo on LDA's orbitals with ccECP pseudopotentials, extrapolated from two supercells and two time steps, without vibrations or spin–orbit coupling. In our tests this set-up missed twelve simple crystals' measurements without zero-point energy (Goldzak et al., 2022) by 0.05 eV per atom on average and 0.12 at most. r²SCAN's average was 0.06. This set-up missed some compounds of Ti or later groups' metals by up to 0.8. Quantum ESPRESSO gives the crystal's orbitals and size corrections, and QMCPACK its energy. The free atoms are QMCPACK's on PySCF's orbitals, or PySCF's alone for H, Li, Be, Na and Mg. Our own scripts extrapolate the energies.", "caveats": ["Spin–orbit coupling, which is left out, lowers the free atoms by about 0.12 eV per atom, by measured or calculated levels, so the cohesive energy of TaCl₄ is too high by up to about that much, here and in a functional alike.", "The error is that of the walks' statistics and of the extrapolation from two supercells to an endless crystal, with an allowance for the fixed nodes and the pseudopotentials. That allowance, 0.06 eV per atom, mostly cancels between two forms of one formula. But a run scatters by about 0.02, or about its statistical error where that is larger, and such scatter doesn't cancel."]}, "notes": ["QMCPACK calculated the energy by diffusion Monte Carlo, with the nodes of LDA's orbitals, for the structure that r²SCAN+rVV10 relaxed, and moved no atom.", "The error is that of the walks' statistics and of the extrapolation from two supercells to an endless crystal, with an allowance for the fixed nodes and the pseudopotentials. That allowance, 0.06 eV per atom, mostly cancels between two forms of one formula. But a run scatters by about 0.02, or about its statistical error where that is larger, and such scatter doesn't cancel. The statistical error is a chosen aim, which longer walks would lower."], "caution": "Some of these results are doubtful; see the notes after them.", "values": {"cohesive_energy_by_diffusion_Monte_Carlo_in_eV_per_atom": 4.16, "correction_by_diffusion_Monte_Carlo_to_the_cohesive_energy_in_eV_per_atom": null}, "structure": {"cell": {"a": 11.755, "b": 6.752, "c": 8.177, "beta": 131.78}, "sites": [["Ta", "4g", 0, 0.2185, 0], ["Cl", "4i", 0.2172, 0, 0.1814], ["Cl", "4i", 0.3116, 0, 0.8423], ["Cl", "8j", 0.0299, 0.2446, 0.3078]], "relaxed_in": "r²SCAN+rVV10", "starting_structure": "a measured one from the Crystallography Open Database"}, "notes_on_the_results": {"notes": ["Cohesive energy by diffusion Monte Carlo: 4.16 ± 0.07 eV per atom, from free atoms with the same pseudopotentials, without zero-point motion.", "r²SCAN+rVV10 itself gives 4.35 eV per atom. The difference, −0.19, doesn't count as a correction, since this set-up may have a larger error for such a compound.", "The walks were in supercells of 10 and 30 atoms at a time step of 0.025 Ha⁻¹, and in the smaller at 0.05 too. Their cohesive energies were first corrected in LDA, by +0.088 and +0.034 eV per atom for their k-points, and by −0.614 and −0.205 for their size, after Kwee, Zhang and Krakauer (2008). The extrapolation to an endless crystal then changes the larger's by +0.007, and that to no time step by +0.015. The walks' statistics alone give an error of 0.029. In our tests, compounds of Nb, Mo, Rh, Pd, W and Pt were bound too weakly, by up to 1.5 eV for each such atom, and some compounds of Ta may be too, so the cohesive energy of TaCl₄ may be up to 0.30 eV per atom too low, beyond its error. Spin–orbit coupling, which is left out, lowers the free atoms by about 0.12 eV per atom, by measured or calculated levels, so the cohesive energy of TaCl₄ is too high by up to about that much, here and in a functional alike."], "on_the_method": {"caveats": ["In our tests, compounds of Nb, Mo, Rh, Pd, W and Pt were bound too weakly, by up to 1.5 eV for each such atom, and some compounds of Ta may be too, so the cohesive energy of TaCl₄ may be up to 0.30 eV per atom too low, beyond its error."], "uncertainty_of_the_calculation": {"cohesive energy": "0.07 eV per atom"}}}, "run_times": {"this_calculation": ["Quantum ESPRESSO, LDA ground states without and with the KZK finite-size correction (10 atoms, 4×4×4 k-mesh, 420 Ry cutoff): 10 min on 32 vCPUs (Intel Xeon)."]}}